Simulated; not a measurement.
{"reaction": "GaCl2Br → GaCl2 + Br", "what": "Loss of Br from bromodichlorogallium as a radical, in the gas", "about": "Each species is calculated as one uncharged molecule in vacuum, in its lowest form found, whatever its form in a real solid, liquid or vapour. Molecules are chosen to fill series, and some have never been made.", "series": ["Loss of Br from MCl2Br as a radical, in the gas", "Loss of X from GaCl2X as a radical, in the gas", "Loss of Br from GaBrZ2 as a radical, in the gas"], "method": {"program": "The DFT code, in Gaussian basis sets, with all electrons and scalar relativity (X2C).", "structures": "Shapes, conformers and spins were searched with the learned potential OrbMol-v2. The lowest few of each spin were then relaxed in PBE0-D3(BJ), which also gave the harmonic vibrations. That used x2c-TZVPPall on C and H, and the energies' basis on other atoms.", "energies": "Single points on those structures, each with a search for lower electronic states, in x2c-TZVPPall (quadruple zeta from K on) with added diffuse functions, and with no counterpoise correction. Open shells are unrestricted, and so is a singlet where that lowers it. Each species has the spin that is lowest in ωB97M-V, which is the main method. ωB97M(2) is a double hybrid.", "CCSD(T)": "On restricted Hartree–Fock orbitals, in x2c-TZVPPall, plus MP2's change on going to x2c-QZVPPall with added diffuse functions. Hf to Hg instead have cc-pwCVTZ-PP and cc-pwCVQZ-PP, with core potentials. The valence is correlated, with any shells just under it, and the rest is frozen. It isn't extrapolated to a complete basis.", "thermal_terms": "An ideal gas at 1 bar, of rigid rotors with PBE0-D3(BJ)'s unscaled harmonic vibrations. The entropy of modes under about 100 cm⁻¹ is damped by Grimme's formula. Only one conformer counts, so entropies and free energies of floppy molecules are rough. All the methods share these terms, and the spin–orbit shift.", "charges_and_bond_orders": "Intrinsic charges and spin populations come from the DFT code's own form of intrinsic atomic orbitals, and bond orders are Wiberg–Mayer indices in similar orbitals.", "spin_orbit_coupling": "Only degenerate radicals' first-order lowering is counted, from their PBE0 orbitals, or for a free atom from the DFT code's built-in PBE atom."}, "check_against_measurements": "This reaction counts as unchecked, as the check had too few cases like it. On 36 measured main-group bond enthalpies (nearly all to H, halogens or alkyls, and none of them to Ga or In), ωB97M-V is off by a mean of 10 kJ/mol (3.1%), and passes the marks that were set beforehand.", "check_of_the_search": "Of 139 random reactions that were searched again, with 2.5 times the effort and other random starts, 0 of 263 species and 2 of 32 saddles came out over 4 kJ/mol lower. The largest fall in a barrier was 41 kJ/mol (13%). The reaction enthalpies moved by a mean of 0.1 kJ/mol (0.04%). That leaves out 1 whose repeat hadn't ended.", "products_less_reactants": {"enthalpy_at_298_K_kJ_per_mol": {"ωB97M-V": 334.6, "PBE0-D3(BJ)": 339.8, "r²SCAN-D4": 341.0, "ωB97M(2)": 348.2, "CCSD(T)": 350.2}, "agreement": "The 5 values agree on its sign. They span 16 kJ/mol, or 5% of ωB97M-V's.", "its_parts_kJ_per_mol": {"ωB97M-V electronic energy": 352.2, "spin–orbit shift": -15.4, "PBE0-D3(BJ) zero-point energy": -3.9, "heating to 298 K": 1.7}, "PBE0-D3(BJ)_entropy_at_298_K_J_per_mol_K": 133, "ωB97M-V_Gibbs_energy_at_1_bar_kJ_per_mol": {"298 K": 295, "500 K": 268, "700 K": 240}, "D3(BJ)_dispersion's_part_of_PBE0's_value_kJ_per_mol": 5.5}, "the_broken_bond_in_PBE0-D3(BJ)": {"ligand": "Br", "distances_Å": {"Ga–Br": 2.243}, "bond_order": 1.06, "relaxed_force_constant_N_per_m": 229, "ligand's_intrinsic_charge_e": -0.2, "ligand's_Bader_charge_e": -0.46, "electronic_energy_to_part_the_unrelaxed_fragments_kJ_per_mol": 359, "their_relaxation_afterwards_kJ_per_mol": {"the rest": -3, "the ligand": 0}}, "ceilings_on_the_rate": {"method": "A rough ceiling, as no path was searched: the equilibrium constant, times the rate at which the two products would rejoin if every collision of hard spheres 5 Å across did so, and at most kT/h. A barrier to rejoining, a change of spin or the need to line up makes the real rate lower, perhaps by powers of ten. It's the forward rate alone, in the high-pressure limit, so a small molecule at a reactor's pressure can be far slower, and a surface far faster. The rates aren't checked against measurements, and an error of 10 kJ/mol changes one 8-fold at 300 °C. The methods share their entropies, whose error can be tenfold too, and isn't in the spread.", "200 °C": {"log10_of_the_rate_per_s": {"ωB97M-V": -20.2, "PBE0-D3(BJ)": -20.8, "r²SCAN-D4": -20.9, "ωB97M(2)": -21.7, "CCSD(T)": -21.9}, "spread_across_methods_in_powers_of_ten": 1.7, "in_ωB97M-V": {"set_by": "the products' parting", "ΔH_kJ_per_mol": 334, "log10_of_the_prefactor_of_exp(−ΔH/RT)_per_s": 16.7}}, "300 °C": {"log10_of_the_rate_per_s": {"ωB97M-V": -13.8, "PBE0-D3(BJ)": -14.3, "r²SCAN-D4": -14.4, "ωB97M(2)": -15.0, "CCSD(T)": -15.2}, "spread_across_methods_in_powers_of_ten": 1.4, "in_ωB97M-V": {"set_by": "the products' parting", "ΔH_kJ_per_mol": 334, "log10_of_the_prefactor_of_exp(−ΔH/RT)_per_s": 16.6}}, "400 °C": {"log10_of_the_rate_per_s": {"ωB97M-V": -9.3, "PBE0-D3(BJ)": -9.7, "r²SCAN-D4": -9.8, "ωB97M(2)": -10.3, "CCSD(T)": -10.5}, "spread_across_methods_in_powers_of_ten": 1.2, "in_ωB97M-V": {"set_by": "the products' parting", "ΔH_kJ_per_mol": 334, "log10_of_the_prefactor_of_exp(−ΔH/RT)_per_s": 16.6}}}, "species": [{"species": "GaCl2Br", "name": "bromodichlorogallium", "formula": "BrCl2Ga", "spin": "singlet", "starts_relaxed": {"by the learned potential": 16, "by DFT, until clearly higher": 3}, "in_PBE0-D3(BJ)": {"bonds_to_the_centre": [{"ligand": "Cl", "count": 2, "distances_Å": {"Ga–Cl": 2.106}, "bond_order": 0.99, "relaxed_force_constant_N_per_m": 266, "ligand's_intrinsic_charge_e": -0.28}, {"ligand": "Br", "count": 1, "distances_Å": {"Ga–Br": 2.243}, "bond_order": 1.06, "relaxed_force_constant_N_per_m": 229, "ligand's_intrinsic_charge_e": -0.2}], "angles_degrees": {"Br–Ga–Cl": [120], "Cl–Ga–Cl": [119]}, "centre's_charge_e": {"intrinsic": 0.77, "Bader": 1.55}, "dipole_moment_D": 0.41, "highest_filled_level_eV": -9.01, "orbital_gap_eV": 6.79, "zero_point_energy_kJ_per_mol": 9.2, "entropy_at_298_K_J_per_mol_K": 344, "strongest_harmonic_infrared_bands_[cm⁻¹,km/mol]": [[120, 7], [130, 8], [295, 12], [426, 67], [462, 86]], "atoms_Å": "Ga 0.000 0.000 0.000; Cl 0.562 -1.276 -1.578; Cl -0.023 2.081 -0.321; Br -0.565 -0.846 1.999"}}, {"species": "GaCl2", "name": "gallium dichloride", "formula": "Cl2Ga", "spin": "doublet", "⟨S²⟩_in_ωB97M-V": 0.754, "starts_relaxed": {"by the learned potential": 8, "by DFT, until clearly higher": 3}, "in_PBE0-D3(BJ)": {"bonds_to_the_centre": [{"ligand": "Cl", "count": 2, "distances_Å": {"Ga–Cl": 2.154}, "bond_order": 1.04, "relaxed_force_constant_N_per_m": 208, "ligand's_intrinsic_charge_e": -0.29}], "angles_degrees": {"Cl–Ga–Cl": [119]}, "centre's_charge_e": {"intrinsic": 0.58, "Bader": 1.1}, "centre's_intrinsic_spin_population": 0.69, "dipole_moment_D": 1.74, "highest_filled_level_eV": -7.15, "orbital_gap_eV": 2.98, "zero_point_energy_kJ_per_mol": 5.3, "entropy_at_298_K_J_per_mol_K": 302, "strongest_harmonic_infrared_bands_[cm⁻¹,km/mol]": [[113, 4], [363, 22], [412, 102]], "atoms_Å": "Ga 0.000 0.000 0.000; Cl -2.016 -0.518 0.554; Cl 1.107 -1.304 -1.309"}}, {"species": "Br", "name": "bromine atom", "formula": "Br", "smiles": "[Br]", "spin": "doublet", "⟨S²⟩_in_ωB97M-V": 0.752}], "run_times": ["search over shapes, conformers and spins, with the learned potential OrbMol-v2, 2 runs (3 to 4 atoms): 10 to 12 s each on 4 vCPUs (AMD EPYC, Intel Xeon).", "PBE0-D3(BJ) relaxations and vibrations, in the DFT code, 3 runs (1 to 4 atoms): 7 to 230 s each on 4 vCPUs (AMD EPYC, Intel Xeon).", "single points in four functionals, with PBE0's charges and bond orders, in the DFT code, 3 runs (1 to 4 atoms): 12 to 46 s each on 4 vCPUs (AMD EPYC, Intel Xeon).", "CCSD(T) in a triple-zeta basis, and MP2 in a quadruple-zeta one, in the DFT code (4 atoms): 25 s on 8 vCPUs (AMD EPYC).", "CCSD(T) in a triple-zeta basis, and MP2 in a quadruple-zeta one, in the DFT code, 2 runs (1 to 3 atoms): 4 to 15 s each on 4 vCPUs (AMD EPYC).", "PBE0-D3(BJ) single points of the two unrelaxed fragments, in the DFT code (3 atoms): 7 s on 4 vCPUs (AMD EPYC)."]}